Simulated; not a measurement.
{"formula": "K3Pd2H4", "space_group": "Cmcm", "property": "band gap", "method": {"name": "HSE06, without phonons or spin–orbit coupling", "program": "dft", "known_error": "In our tests HSE06 closed several narrow gaps, of up to 0.3 eV, and an optical one of 0.75 eV. A zero can also be false where the real crystal has a lower symmetry."}, "values": {"band_gap_eV": 0.0}, "structure": {"cell": {"a": 6.081, "b": 9.57, "c": 11.116}, "sites": [["K", "4c", 0, 0.3033, 0.25], ["K", "8f", 0, 0.3323, 0.5829], ["Pd", "4a", 0, 0, 0], ["Pd", "4c", 0, 0.9714, 0.25], ["H", "16h", 0.1838, 0.0315, 0.623]], "relaxed_in": "r²SCAN", "starting_structure": "a calculated one from the Open Quantum Materials Database"}, "ground_state": {"method": "r²SCAN", "program": "dft", "energy_above_hull_meV_per_atom": 45, "band_gap_eV": 0.0, "magnetic_order": "none"}, "run_times": {"this_property": ["HSE06 single point with band energies (18 atoms, 75 k-points, bands at 10 k-points): 52 s on 16 vCPUs (Intel Xeon).", "HSE06 single point (18 atoms, 75 k-points): 15 s on 16 vCPUs (AMD EPYC).", "Together these used 18 vCPU-minutes."]}}